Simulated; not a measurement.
{"formula": "Ti2Fe2Ru2GaAl", "space_group": "P-4m2", "property": "Bader charges", "method": {"name": "r²SCAN, with Bader's analysis of the density", "program": "our DFT code", "known_error": "In our tests on over 100 crystals, our DFT code's and VASP's mean charges of an element differed by 0.01 e in the median, and by about 0.3 e at most, in perchlorates, where our DFT code's match a calculation with all the electrons."}, "notes": ["A Bader charge is not an oxidation state: in a salt it's usually smaller, and in an alloy it also counts how the atoms share the space.", "Our own script averages the atoms' charges, and gives any maximum of the density on a bond between two like atoms of a non-metal or metalloid to those atoms.", "Electrons between the atoms, as in an electride, count as an atom's unless the density has a maximum there.", "The remaining notes are on the crystal's structure and ground state.", "r²SCAN puts the magnetic metals Cr, Fe and Co too low in energy beside many of their compounds, so one that has been made can seem unstable, most of all where that element is among its competing phases.", "r²SCAN can give a metal moments that are too large, or that the real one lacks, and can choose the wrong order."], "values": {"mean_charges_e": {"Ti": 1.37, "Fe": -0.54, "Ru": -1.73, "Ga": 0.03, "Al": 1.75}, "mean_basin_volumes_Å3": {"Ti": 9.2, "Fe": 14.2, "Ru": 20.5, "Ga": 13.0, "Al": 6.3}}, "structure": {"cell": {"a": 4.249, "c": 5.933}, "sites": [["Ti", "1a", 0, 0, 0], ["Ti", "1c", 0.5, 0.5, 0.5], ["Fe", "2g", 0, 0.5, 0.251], ["Ru", "2g", 0, 0.5, 0.7456], ["Ga", "1b", 0.5, 0.5, 0], ["Al", "1d", 0, 0, 0.5]], "relaxed_in": "r²SCAN", "starting_structure": "a calculated one from the Open Quantum Materials Database"}, "ground_state": {"method": "r²SCAN", "program": "our DFT code", "energy_above_hull_meV_per_atom": 80, "magnetic_order": "antiferromagnetic"}, "run_times": {"this_property": ["Our DFT code, r²SCAN single point with Bader charges (32 atoms, 192 k-points, spin-polarised): 2.4 min on 16 vCPUs (AMD EPYC)."]}}